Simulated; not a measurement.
{"formula": "Rb2PbThSe4", "space_group": "P2/m", "property": "relaxed structure and formation energy", "method": {"name": "r²SCAN+rVV10", "program": "our DFT code"}, "notes": ["A learned potential took the relaxation's first steps, and DFT finished it. No distortion of lower symmetry was looked for, except any that an order of spins or orbitals brings, so the crystal may be unstable against one.", "The values with spin–orbit coupling rest on a further run, with no atom moved. All the others leave it out. In our tests on ThN and ThTe, the coupling raised the formation energy by 0.01 eV per atom in our DFT code, but by 0.06 and 0.03 in VASP.", "The hull is built from a list of measured and predicted phases of these elements, in the same method. Most of those were relaxed by a learned potential and then loosely by DFT, which in a few left the potential's cell as it was.", "In our tests the cohesive energies of Th to Cm missed by up to 1 eV per atom.", "Without spin–orbit coupling, which lowers free atoms of Tl, Pb, Bi and Po, the cohesive energy is too high.", "A label such as Rb1 counts that element's sites, in the structure's order.", "The formation energy is relative to bcc Rb, fcc Pb, fcc Th and trigonal Se.", "Our list of phases has no other structure of this formula, so none was compared.", "Thorium has no stable isotope, so this crystal is radioactive."], "caution": "Some of these results are doubtful; see the notes after them.", "values": {"formation_energy_eV_per_atom": -1.544, "energy_above_hull_meV_per_atom": 0, "cohesive_energy_eV_per_atom": 4.28, "band_gap_eV": 1.94, "gap_is_direct": false, "least_direct_gap_eV": 2.2, "density_g_per_cm3": 5.83, "volume_Å3_per_atom": 32.98, "magnetic_order": "none", "formation_energy_with_spin_orbit_eV_per_atom": -1.514, "band_gap_with_spin_orbit_eV": 1.89, "least_direct_gap_with_spin_orbit_eV": 2.16, "dimensions_of_bonding": 3, "is_polar": false, "nearest_neighbours_Å": {"Th–Se": 2.89, "Pb–Se": 3.08, "Rb–Se": 3.37}, "neighbours": {"Rb1": "6 Se (4 at 3.50 and 2 at 3.53 Å) [RbSe₆ octahedron, angles 78 to 102°]", "Rb2": "6 Se (2 at 3.37 and 4 at 3.39 Å) [RbSe₆ octahedron, angles 77 to 103°]", "Pb": "6 Se at 3.08 Å [PbSe₆ octahedron, angles 83 to 97°]", "Th": "6 Se (2 at 2.89 and 4 at 2.96 Å) [ThSe₆ octahedron, angles 84 to 96°]", "Se1": "1 Th at 2.89 Å, 2 Pb at 3.08 Å and 3 Rb (2 at 3.39 and 1 at 3.53 Å)", "Se2": "2 Th at 2.96 Å, 1 Pb at 3.08 Å and 3 Rb (1 at 3.37 and 2 at 3.50 Å)"}, "lowest_mixture_of_other_formulas": [{"formula": "Rb2ThSe3", "space_group": "C2/m", "share_of_atoms": 0.75, "formation_energy_eV_per_atom": -1.828, "structure_is_from": "Alexandria"}, {"formula": "PbSe", "space_group": "Fm-3m", "share_of_atoms": 0.25, "formation_energy_eV_per_atom": -0.669, "structure_is_from": "the Materials Project"}], "energy_above_that_mixture_meV_per_atom": -6}, "structure": {"cell": {"a": 7.649, "b": 4.393, "c": 8.235, "beta": 107.54}, "sites": [["Rb", "1a", 0, 0, 0], ["Rb", "1e", 0.5, 0.5, 0], ["Pb", "1f", 0, 0.5, 0.5], ["Th", "1g", 0.5, 0, 0.5], ["Se", "2m", 0.2542, 0, 0.7057], ["Se", "2n", 0.2792, 0.5, 0.2973]], "relaxed_in": "r²SCAN+rVV10", "before_relaxation": {"source": "a calculated one from the Alexandria database", "space_group": "P2/m", "cell": {"a": 7.736, "b": 4.446, "c": 8.344, "beta": 107.49}, "sites": [["Rb", "1a", 0, 0, 0], ["Rb", "1e", 0.5, 0.5, 0], ["Pb", "1f", 0, 0.5, 0.5], ["Th", "1g", 0.5, 0, 0.5], ["Se", "2m", 0.2555, 0, 0.7032], ["Se", "2n", 0.2821, 0.5, 0.3004]]}}, "notes_on_the_results": {"notes": ["Through its 6 Se, Pb shares edges with 2 Pb and 4 Th. Through its 6 Se, Th shares edges with 4 Pb and 2 Th. That count leaves out Rb.", "No moments survive from a start with parallel spins.", "The band gap is indirect, from the zone-boundary point k = (0.5, 0, 0) to Γ. The least direct gap lies at the zone-boundary point k = (0.5, 0, −0.5). Here k is in the reciprocal axes of the conventional cell.", "Spin–orbit coupling narrows the gap in r²SCAN+rVV10 little, if at all. In our tests on such compounds of Pb, Bi or Po, that gap was typically 20 to 30% narrower than HSE06's, which may itself be too wide."], "on_the_method": {"known_error": "On compounds with a large volume per atom in our tests, it missed measured formation enthalpies by 0.06 eV per atom and volumes by 1.7% on average. Its competing phases and elements may have used any of our builds. Put on one zero, their energies agreed within 0.13 meV per atom in nine of ten, but about one magnetic run in fifty ended in another state."}}, "run_times": {"relaxation_and_ground_state": ["The learned potential PET-MAD, first guess at the structure, which DFT may not use (8 atoms): 11 s on 4 vCPUs (AMD EPYC).", "Our DFT code, r²SCAN+rVV10 single point, 3 runs (8 atoms): from 11 s (32 k-points) to 26 s (144 k-points) on 4 vCPUs (Intel Xeon), summing to 59 s.", "Our DFT code, r²SCAN+rVV10 relaxation (8 atoms, 36 k-points, 5 steps): 31 s on 4 vCPUs (Intel Xeon).", "Our DFT code, r²SCAN+rVV10 single point with band energies (8 atoms, 36 k-points, bands at 97 k-points): 7 s on 16 vCPUs (AMD EPYC).", "Our DFT code, r²SCAN+rVV10 single point with band energies (8 atoms, 36 k-points, bands at 26 k-points): 22 s on 4 vCPUs (Intel Xeon).", "Our DFT code, r²SCAN+rVV10+SOC single point with band energies (8 atoms, 32 k-points, bands at 13 k-points): 10 s on 16 vCPUs (Intel Xeon).", "Together these used 13 vCPU-minutes."]}}